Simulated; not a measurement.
{"formula": "Ca13Al14", "space_group": "C2/m", "property": "electron–phonon coupling and superconductivity", "method": {"name": "An attempt at harmonic phonons and their coupling to the electrons by linear response in PBEsol, without spin–orbit coupling, and then at the isotropic Eliashberg equations, with an assumed μ* of 0.13, the conventional value (arXiv:cond-mat/9604124), which we take at the phonons' root mean square energy", "program": "dft", "known_error": "In our tests on 33 superconductors, which were without spin–orbit coupling, it missed the measured transition temperatures by a factor of about two on average, and 19 values of λ that are inferred from experiment by a factor of 1.4. Those runs had passed the checks that this one failed."}, "notes": ["With an eighth of the points on the mesh for the Fermi surface, λ comes out within 1%. The full mesh's density of states is within 3% of the converged one. The phonons' own mesh wasn't refined. At q = (0, 0, 0.5), q = (0.5, 0.5, 0) and q = (1, 0, −0.5) in the reciprocal axes of the cell that is given, where a distortion would double the primitive cell, the phonons are merely interpolated, so an instability there could be missed.", "It's in PBEsol since the DFT code's linear response in r²SCAN, as we've set it up, could have outlasted the time that we give a run."], "caution": "Some of these results are doubtful; see the notes after them.", "structure": {"cell": {"a": 15.452, "b": 9.81, "c": 9.684, "beta": 108.31}, "sites": [["Ca", "2a", 0, 0, 0], ["Ca", "4i", 0.1957, 0, 0.5844], ["Ca", "4i", 0.4963, 0, 0.297], ["Ca", "8j", 0.1381, 0.2182, 0.2736], ["Ca", "8j", 0.1462, 0.2026, 0.8664], ["Al", "4g", 0, 0.3549, 0], ["Al", "4h", 0, 0.2254, 0.5], ["Al", "4i", 0.0018, 0, 0.6568], ["Al", "4i", 0.2598, 0, 0.1566], ["Al", "4i", 0.3406, 0, 0.9327], ["Al", "8j", 0.1579, 0.3657, 0.5832]], "relaxed_in": "r²SCAN", "starting_structure": "a calculated one from the Materials Project"}, "values": {"electron_phonon_coupling_lambda": null, "superconducting_temperature_K": null}, "ground_state": {"method": "r²SCAN", "program": "dft", "energy_above_hull_meV_per_atom": 2, "magnetic_order": "none"}, "notes_on_the_results": {"notes": ["No value is given. It is a semimetal or a poor metal, with a plasma energy of 1.3 eV in PBEsol, whose few carriers depend too much on the functional and the mesh.", "The run's numbers follow all the same. They may be far off.", "The DFT code relaxed the crystal again in PBEsol, where its volume is 2.6% smaller. Linear response gave its harmonic phonons and their coupling to the electrons, on a mesh that stands for a supercell 14 Å wide. The electrons' smearing of 0.4 eV, with which the phonons were calculated, can hide a weak charge-density wave. For the sums over the Fermi surface, the phonons and their coupling were interpolated onto a much denser mesh.", "Coupling: λ = 0.32, with 0.60 states per eV per atom at PBEsol's Fermi level. The density of states is averaged over much less than 0.1 eV, and a mean over that range differs from it. The phonons that couple have a logarithmic mean of 18.2 meV and a root mean square of 21.3 meV, so λ⟨ω²⟩ = 146 meV². That product goes inversely as the mass of the atoms that move, so it weighs light atoms most, and compares the strength of scattering only between crystals of like masses. The highest phonon is 40.3 meV.", "Phonons under 18.7 meV give half of λ. By wavevector, the 47% of the zone that couples most strongly gives half. The three lowest of the 81 branches give 8%. By the atoms that move, Ca gives 0.16 and Al gives 0.15.", "Transition: the isotropic Eliashberg equations give none down to 0.1 K with an assumed repulsion of μ* = 0.13, and 0.16 K with 0.10.", "The coupling makes the electrons 1 + λ = 1.32 times as heavy, and with that their heat capacity over the temperature is γ = 50.23 mJ/(mol K²) per formula unit. The bands alone give a plasma energy of E = 1.3 eV and a Fermi speed of v = 0.16 × 10⁶ m/s, in the mean over directions. With no isotropic transition, no gap, penetration depth or coherence length is given."]}, "run_times": {"this_property": ["PBEsol single point (27 atoms, 18 k-points): 14 s on 4 vCPUs (Intel Xeon).", "PBEsol single point (27 atoms, 144 k-points): 31 s on 16 vCPUs (Intel Xeon).", "PBEsol relaxation (27 atoms, 60 k-points, 5 steps): 18 s on 16 vCPUs (Intel Xeon).", "PBEsol DFPT electron–phonon coupling with its ground state, Boltzmann resistivity and Eliashberg equations (27 atoms, 32 k-points, 4-point q-mesh, 864-point fine k- and q-mesh): 2.2 h on 60 vCPUs (Intel Xeon).", "Together these used 134 vCPU-hours."]}}